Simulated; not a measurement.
{"formula": "C15H9BrN2O3S", "space_group": "P-1", "property": "band gap", "method": {"name": "HSE06, without phonons or spin–orbit coupling, but for the values that name the coupling", "program": "dft", "known_error": ""}, "notes": ["HSE06's band edges were sought on its k-mesh, at points where the ground state's bands lie at or near their edges, and where its own levels pointed to a narrower gap. So a place that symmetry doesn't fix is usually taken from those bands, and is only rough.", "Coordinates of k are in the reciprocal axes of the conventional cell."], "caution": "The crystal's structure or ground state is in some doubt; see the notes after the results.", "values": {"band_gap_eV": 2.93, "gap_type": "indirect, but nearly direct", "valence_top_at": "near k = (0.5, −0.23, 0.5)", "conduction_bottom_at": "near k = (0.38, 0.22, −0.25)", "least_direct_gap_eV": 2.95, "least_direct_gap_at": "near k = (0.43, 0.25, −0.19)", "band_gap_with_spin_orbit_eV": 2.93}, "structure": {"cell": {"a": 5.522, "b": 7.122, "c": 17.891, "alpha": 100.07, "beta": 91.55, "gamma": 99.61}, "sites": [["C", "2i", 0.0919, 0.0654, 0.2005], ["C", "2i", -0.0221, 0.2287, 0.9304], ["C", "2i", 0.1196, 0.206, 0.2743], ["C", "2i", 0.0474, 0.7912, 0.5929], ["C", "2i", 0.0383, 0.3184, 0.6727], ["C", "2i", 0.1007, 0.7694, 0.4578], ["C", "2i", 0.1496, 0.7678, 0.3816], ["C", "2i", 0.1923, 0.773, 0.1283], ["C", "2i", 0.0918, 0.8442, 0.676], ["C", "2i", 0.1334, 0.3141, 0.5209], ["C", "2i", 0.0749, 0.9333, 0.8597], ["C", "2i", 0.2278, 0.9162, 0.1929], ["C", "2i", 0.1124, 0.0796, 0.9239], ["C", "2i", 0.2697, 0.4025, 0.6524], ["C", "2i", 0.3192, 0.4016, 0.5771], ["H", "2i", 0.117, 0.3544, 0.2657], ["H", "2i", 0.0077, 0.3208, 0.7324], ["H", "2i", 0.0057, 0.3427, 0.9799], ["H", "2i", 0.2938, 0.2076, 0.305], ["H", "2i", 0.3282, 0.8314, 0.3653], ["H", "2i", 0.3637, 0.9123, 0.2369], ["H", "2i", 0.2459, 0.0767, 0.9689], ["H", "2i", 0.4107, 0.468, 0.6968], ["H", "2i", 0.4973, 0.4686, 0.5619], ["O", "2i", 0.3185, 0.4986, 0.0646], ["O", "2i", 0.2946, 0.929, 0.702], ["O", "2i", 0.4617, 0.6099, 0.1807], ["N", "2i", 0.1571, 0.298, 0.4441], ["N", "2i", 0.334, 0.6167, 0.124], ["S", "2i", 0.2904, 0.8636, 0.5383], ["Br", "2i", 0.2537, 0.7277, 0.8572]], "relaxed_in": "r²SCAN+rVV10", "starting_structure": "a measured one from the Crystallography Open Database"}, "ground_state": {"method": "r²SCAN+rVV10", "program": "dft", "energy_above_hull_meV_per_atom": 381, "band_gap_eV": 2.24, "magnetic_order": "none"}, "notes_on_the_results": {"notes": ["At their nearest, the two edges' k-points lie 0.17 Å⁻¹ apart.", "Spin–orbit coupling doesn't change the gap in r²SCAN on this structure, and so is taken not to change HSE06's.", "The remaining notes are on the crystal's structure and ground state.", "The crystal's relaxation moved far from the starting structure.", "Its volume ends 6% smaller than in the measured structure from which it began. The calculation leaves out thermal and zero-point expansion."]}, "run_times": {"this_property": ["HSE06 single point with band energies (62 atoms, 16 k-points, bands at 7 k-points): 61 s on 32 vCPUs (Intel Xeon).", "r²SCAN single point, 2 runs (62 atoms): 14 s (16 k-points) and 37 s (60 k-points) on 16 vCPUs (Intel Xeon).", "r²SCAN single point with band energies, 3 runs (62 atoms, 16 k-points): from 17 s (bands at 15 k-points) to 66 s (bands at 60 k-points) on 16 vCPUs (Intel Xeon), summing to 1.9 min.", "r²SCAN+SOC single point with band energies (62 atoms, 16 k-points, with a search for the band edges over many further k-points): 40 s on 16 vCPUs (Intel Xeon).", "Together these used 88 vCPU-minutes.", "Of these, the runs added for a study of the band edges with spin–orbit coupling (methods run: r²SCAN, r²SCAN+SOC) used 55 vCPU-minutes.", "A calculation may also rest on runs that weren't added for it."]}}